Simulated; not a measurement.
{"material": "Hf0.5Zr0.5O2 with Al on 3.12% of the cation sites and P on 3.12% of the cation sites, stress-free", "series": ["Hf0.5Zr0.5O2 with 1 Al on cation sites and 1 X on cation sites, in a cell of 32 formula units, stress-free: the element X changes", "Fluorite oxides with 1 Al on cation sites and 1 P on cation sites, in a cell of 32 formula units, stress-free: the host changes", "Hf0.5Zr0.5O2 with 1 X on cation sites and 1 P on cation sites, in a cell of 32 formula units, stress-free: the element X changes", "Hf0.5Zr0.5O2 with n Al on cation sites and n P on cation sites, in a cell of 32 formula units, stress-free: the number n changes"], "method": "Plane-wave PAW DFT in our DFT code, with static nuclei, in a neutral periodic cell of 32 formula units, Hf15Zr15AlPO64. Structures were searched with the learned potential PET-MAD, which also proposed the steps, and relaxed on r²SCAN+rVV10's forces at the k-point (¼, ¼, ¼). Values in r²SCAN, PBEsol and LDA are each relaxed again in that functional, on its own lattice, and HSE06's are single points on the r²SCAN+rVV10 structures. Energies, gaps and charges are taken on four k-points that include Γ, after a search for lower electronic states, which also tries spin in the main method, and in the others if the gap is narrow. A gap is between the last filled and the first empty level there, a defect's included. The smooth cutoff is centred at 570 eV, or 510 eV in HSE06. The cell's edges are free and its angles held, but for the monoclinic phase's own. The polar phase's long axis is a, its polar and spacer layers alternate along b, and its polar axis is c. Space groups are those of the pure oxides. Each phase was tested for a plateau by relaxing its atoms further, towards 0.001 eV/Å, and then its cell if they moved, and any fall of over 0.5 meV per formula unit was kept. The cations are in one fixed quasi-random arrangement. Coordinations are Hoppe's effective ones, with their weighted bond lengths. The search for the tetragonal phase leans against forms in which Hf and Zr lose their eighth bond, and of two searches for a sevenfold phase, one that keeps it whole is preferred to one that half collapses. Two cells' levels are lined up by the mean electrostatic potential at their O atoms. There is no vibrational, surface or interface energy.", "known_errors": ["The checks against measurements give mean differences, for r²SCAN+rVV10 unless another method is named. Our marks were set beforehand. A value's is in brackets, and changes between compositions or stresses have to be within 50% of their size, with 80% going the right way.", "The polar phase's lattice constants, against measured ones of HfO2 with Ce, Y or Zr and of ZrO2: 0.6% off on 16 values (mark 1%). This met our marks.", "The HSE06 gap, against a film of Hf0.5Zr0.5O2: 6% too high on 1 value (mark 10%). This met our marks.", "The tetragonal phase's energy over the monoclinic's at 0 K, against the heats of that change in hot HfO2 and ZrO2: 28% too high on 2 values (mark 30%); the change is 98% off. This missed our marks.", "Whether the dopants with which one lab found a high remanent polarisation (Y, La, Sr, Ba, Nd, Sm and Er) favour polar over monoclinic HfO2, at 6.25%, more than those with a low one (Al, Ga, In, Mg, Co and Ni): 42 of 42 pairs go the right way. This met our marks. The order within either group wasn't tested.", "Which way HfO2's phases move with more Y, Sr, Ba, Mg or Ce, against experiment: 5 of 6 go the right way. This met our marks. The wrong one is Mg's.", "Other dopants weren't checked, nor the effects of vacancies or strain.", "VASP's r²SCAN+rVV10 differs by 6% on 23 energies (of 36 meV per formula unit on average).", "In undoped crystals, on 33 energies (of 47 meV per formula unit on average), the differences from the RPA are 6% for r²SCAN+rVV10, 33% for r²SCAN, 13% for PBEsol, 35% for LDA and 50% for HSE06.", "A doped cell's stress-free phases are searched twice, the second time harder. So a lower form may remain.", "Another quasi-random arrangement of the dopants changed 84 energies between phases by 24% on average, and 28 meV per formula unit at most."], "doubts": ["Some of these results are doubtful; see the notes after them."], "energy_over_the_polar_phase_meV_per_formula_unit": {"monoclinic (P2₁/c)": {"r²SCAN+rVV10": -47.3, "r²SCAN": -61.8, "PBEsol": -61.4, "LDA": -51.4, "HSE06": -73.9, "methods_agree_on_the_sign": "yes"}, "antipolar orthorhombic (Pbca)": {"r²SCAN+rVV10": 0.4, "r²SCAN": 6.3, "PBEsol": 2.0, "LDA": -1.1, "HSE06": 9.1, "methods_agree_on_the_sign": "too close to tell"}, "tetragonal (P4₂/nmc)": {"r²SCAN+rVV10": -30.1, "r²SCAN": -24.4, "PBEsol": -25.2, "LDA": -38.8, "HSE06": -24.7, "methods_agree_on_the_sign": "yes"}}, "lowest_of_these": {"r²SCAN+rVV10": "monoclinic", "r²SCAN": "monoclinic", "PBEsol": "monoclinic", "LDA": "monoclinic", "HSE06": "monoclinic"}, "r²SCAN+rVV10_over_the_polar_phase_in_two_other_quasi_random_arrangements_searched_once_meV_per_formula_unit": [{"monoclinic": -25.6, "antipolar": 15.8, "tetragonal": -27.3}, {"monoclinic": -33.7, "antipolar": 22.0, "tetragonal": -26.2}], "changes": {"from": "Hf0.5Zr0.5O2, stress-free", "the monoclinic (P2₁/c) phase's energy over the polar phase's, in meV per formula unit": {"r²SCAN+rVV10": -8.4, "r²SCAN": -6.1, "PBEsol": -5.0, "LDA": -7.2, "HSE06": -8.3, "methods_agree_on_the_sign": "yes"}, "the antipolar orthorhombic (Pbca) phase's energy over the polar phase's, in meV per formula unit": {"r²SCAN+rVV10": 17.2, "r²SCAN": 19.3, "PBEsol": 16.0, "LDA": 14.8, "HSE06": 19.6, "methods_agree_on_the_sign": "yes"}, "the tetragonal (P4₂/nmc) phase's energy over the polar phase's, in meV per formula unit": {"r²SCAN+rVV10": -84.0, "r²SCAN": -80.8, "PBEsol": -75.7, "LDA": -78.0, "HSE06": -78.9, "methods_agree_on_the_sign": "yes"}, "the polar phase's gap, in eV": {"r²SCAN+rVV10": -0.23, "r²SCAN": -0.21, "PBEsol": -0.19, "LDA": -0.23, "HSE06": -0.23, "methods_agree_on_the_sign": "yes"}, "the polar phase's last filled and first empty levels, in eV": {"HSE06": [0.12, -0.11]}}, "phases": {"polar orthorhombic (Pca2₁)": {"search": "PET-MAD relaxed 67 starts, of which 56 kept this phase, and r²SCAN+rVV10 refined 4.", "r²SCAN+rVV10": {"a_b_c_A": [5.276, 5.038, 5.055], "volume_per_cation_site_A3": 33.59, "by_element": {"Al": {"coordination": 5.6, "bond_A": 1.961, "bader_charge_e": 2.6}, "Hf": {"coordination": 6.4, "bond_A": 2.119, "bader_charge_e": 2.73}, "Zr": {"coordination": 6.5, "bond_A": 2.135, "bader_charge_e": 2.69}, "P": {"coordination": 4.0, "bond_A": 1.554, "bader_charge_e": 3.86}, "O": {"coordination": 3.1, "bond_A": 2.083, "bader_charge_e": -1.37}}, "mean_anion_shifts_from_fluorite_A": {"tetragonal_along_a": 0.376, "polar_along_c": 0.242, "antipolar_along_c": 0.23}, "rms_shift_from_the_pure_phase_A": 0.2}, "r²SCAN": {"a_b_c_A": [5.297, 5.051, 5.068]}, "PBEsol": {"a_b_c_A": [5.267, 5.034, 5.048]}, "LDA": {"a_b_c_A": [5.214, 4.994, 5.007]}, "gap_eV": {"r²SCAN+rVV10": 4.35, "r²SCAN": 4.37, "PBEsol": 3.84, "LDA": 3.82, "HSE06": 5.49}}, "monoclinic (P2₁/c)": {"search": "PET-MAD relaxed 67 starts, of which 67 kept this phase, and r²SCAN+rVV10 refined 3.", "r²SCAN+rVV10": {"a_b_c_A": [5.344, 5.142, 5.115], "angles_deg": [90.0, 90.0, 99.5], "volume_per_cation_site_A3": 34.65, "by_element": {"Al": {"coordination": 5.6, "bond_A": 1.95, "bader_charge_e": 2.6}, "Hf": {"coordination": 6.5, "bond_A": 2.117, "bader_charge_e": 2.72}, "Zr": {"coordination": 6.5, "bond_A": 2.131, "bader_charge_e": 2.68}, "P": {"coordination": 4.0, "bond_A": 1.557, "bader_charge_e": 3.86}, "O": {"coordination": 3.2, "bond_A": 2.082, "bader_charge_e": -1.37}}}, "r²SCAN": {"a_b_c_A": [5.359, 5.156, 5.126], "angles_deg": [90.0, 90.0, 99.6]}, "PBEsol": {"a_b_c_A": [5.328, 5.135, 5.124], "angles_deg": [90.0, 90.0, 99.9]}, "LDA": {"a_b_c_A": [5.277, 5.091, 5.09], "angles_deg": [90.0, 90.0, 99.9]}, "gap_eV": {"r²SCAN+rVV10": 4.28, "r²SCAN": 4.3, "PBEsol": 3.7, "LDA": 3.66, "HSE06": 5.39}, "last_filled_and_first_empty_levels'_shifts_from_the_polar_phase_eV": {"HSE06": [0.04, -0.06]}}, "antipolar orthorhombic (Pbca)": {"search": "PET-MAD relaxed 51 starts, of which 51 kept this phase, and r²SCAN+rVV10 refined 2.", "r²SCAN+rVV10": {"a_b_c_A": [5.233, 5.009, 5.068], "volume_per_cation_site_A3": 33.21, "by_element": {"Al": {"coordination": 5.6, "bond_A": 1.97, "bader_charge_e": 2.6}, "Hf": {"coordination": 6.7, "bond_A": 2.128, "bader_charge_e": 2.73}, "Zr": {"coordination": 6.7, "bond_A": 2.141, "bader_charge_e": 2.69}, "P": {"coordination": 3.9, "bond_A": 1.558, "bader_charge_e": 3.83}, "O": {"coordination": 3.2, "bond_A": 2.09, "bader_charge_e": -1.37}}}, "r²SCAN": {"a_b_c_A": [5.244, 5.024, 5.082]}, "PBEsol": {"a_b_c_A": [5.227, 5.004, 5.062]}, "LDA": {"a_b_c_A": [5.185, 4.964, 5.019]}, "gap_eV": {"r²SCAN+rVV10": 4.31, "r²SCAN": 4.32, "PBEsol": 3.79, "LDA": 3.79, "HSE06": 5.45}, "last_filled_and_first_empty_levels'_shifts_from_the_polar_phase_eV": {"HSE06": [-0.04, -0.08]}}, "tetragonal (P4₂/nmc)": {"search": "PET-MAD relaxed 51 starts, of which 51 kept this phase, and r²SCAN+rVV10 refined 4.", "r²SCAN+rVV10": {"a_b_c_A": [5.191, 5.056, 5.055], "volume_per_cation_site_A3": 33.17, "by_element": {"Al": {"coordination": 4.8, "bond_A": 1.893, "bader_charge_e": 2.59}, "Hf": {"coordination": 6.4, "bond_A": 2.122, "bader_charge_e": 2.73}, "Zr": {"coordination": 6.6, "bond_A": 2.141, "bader_charge_e": 2.7}, "P": {"coordination": 4.0, "bond_A": 1.562, "bader_charge_e": 3.87}, "O": {"coordination": 3.1, "bond_A": 2.085, "bader_charge_e": -1.38}}, "rms_shift_from_the_pure_phase_A": 0.27, "share_of_Hf_and_Zr_with_eight_bonds_of_those_that_vacancies_allow": 0.67}, "r²SCAN": {"a_b_c_A": [5.216, 5.067, 5.067]}, "PBEsol": {"a_b_c_A": [5.178, 5.051, 5.05]}, "LDA": {"a_b_c_A": [5.097, 5.009, 5.014]}, "gap_eV": {"r²SCAN+rVV10": 4.61, "r²SCAN": 4.64, "PBEsol": 4.1, "LDA": 4.16, "HSE06": 5.78}, "last_filled_and_first_empty_levels'_shifts_from_the_polar_phase_eV": {"HSE06": [-0.13, 0.16]}}, "non-polar orthorhombic (Pbcn)": {"search": "PET-MAD relaxed 51 starts, of which 49 kept this phase, and r²SCAN+rVV10 refined 2.", "not_found": "In r²SCAN+rVV10 it relaxed to a structure nearer to the tetragonal phase. It ended 0.26 Å rms from the pure tetragonal phase, with 0 atoms over 0.7 Å from its sites, and 10% of the way to the antipolar phase. That end lies at -30.1 meV per formula unit from the polar phase."}}, "r²SCAN+rVV10_structure_of_the_polar_phase": {"cell_A": [[10.551, 0.0, 0.0], [0.0, 10.077, 0.0], [0.0, 0.0, 10.109]], "fractional_positions": {"Al": "0.0374 0.9915 0.0129", "Hf": "0.0201 0.0141 0.5018; 0.9859 0.2387 0.7489; 0.0085 0.5167 0.5026; 0.9843 0.7518 0.2669; 0.2669 0.2450 0.5018; 0.2660 0.7375 0.4947; 0.4892 0.2493 0.2537; 0.4843 0.2506 0.7494; 0.5226 0.5115 0.9975; 0.5133 0.5158 0.4933; 0.4893 0.7434 0.2565; 0.7306 0.0136 0.7487; 0.7642 0.2404 0.9924; 0.7686 0.2482 0.4975; 0.7727 0.7547 0.0020", "Zr": "0.9770 0.2220 0.2413; 0.0111 0.5065 0.9953; 0.9866 0.7532 0.7610; 0.2387 0.0072 0.2532; 0.2319 0.0025 0.7549; 0.2570 0.2366 0.9922; 0.2361 0.5105 0.7502; 0.2749 0.7398 0.0091; 0.5119 0.0120 0.0003; 0.5137 0.0146 0.4993; 0.4832 0.7441 0.7478; 0.7334 0.0084 0.2439; 0.7448 0.5064 0.2512; 0.7350 0.5123 0.7481; 0.7625 0.7503 0.5037", "P": "0.1980 0.4507 0.2278", "O": "0.1365 0.1300 0.1249; 0.1151 0.1523 0.3777; 0.1391 0.1435 0.6285; 0.1002 0.1317 0.8821; 0.0765 0.3850 0.1648; 0.1839 0.4234 0.3781; 0.0767 0.3993 0.6538; 0.1740 0.4003 0.9152; 0.1828 0.5873 0.1590; 0.1037 0.6600 0.3951; 0.1364 0.6449 0.6360; 0.1155 0.6465 0.8943; 0.0757 0.8931 0.1678; 0.1797 0.9114 0.4257; 0.0657 0.9111 0.6738; 0.1820 0.9063 0.9316; 0.3871 0.1245 0.1258; 0.3630 0.1158 0.3747; 0.3847 0.1171 0.6224; 0.3588 0.1121 0.8726; 0.3087 0.3661 0.1751; 0.4282 0.3462 0.4270; 0.3196 0.3486 0.6705; 0.4270 0.3472 0.9261; 0.4195 0.6345 0.1098; 0.3750 0.6158 0.3754; 0.3841 0.6085 0.6230; 0.3652 0.6080 0.8737; 0.3235 0.8480 0.1776; 0.4265 0.8532 0.4251; 0.3155 0.8432 0.6723; 0.4264 0.8494 0.9207; 0.6382 0.1482 0.1233; 0.6145 0.1494 0.3719; 0.6373 0.1517 0.6238; 0.6053 0.1447 0.8741; 0.5692 0.4105 0.1755; 0.6774 0.4090 0.4234; 0.5675 0.4142 0.6757; 0.6820 0.4067 0.9199; 0.6612 0.6353 0.1214; 0.6204 0.6475 0.3733; 0.6331 0.6467 0.6230; 0.6161 0.6498 0.8745; 0.5686 0.9111 0.1746; 0.6789 0.9144 0.4266; 0.5648 0.9137 0.6761; 0.6812 0.9144 0.9289; 0.8925 0.0934 0.1069; 0.8636 0.1101 0.3684; 0.8877 0.1120 0.6166; 0.8481 0.1280 0.8553; 0.8270 0.3419 0.1639; 0.9291 0.3526 0.4116; 0.8239 0.3520 0.6654; 0.9288 0.3503 0.9148; 0.9137 0.6113 0.1353; 0.8613 0.6139 0.3819; 0.8880 0.6145 0.6302; 0.8651 0.6149 0.8815; 0.8171 0.8390 0.1850; 0.9251 0.8557 0.4306; 0.8160 0.8456 0.6846; 0.9362 0.8614 0.9332"}}, "notes_on_the_results": {"doubts": ["The cell that is listed as tetragonal is so only on average. It has distorted with the cell's own period, and only 67% of the Hf and Zr that could have eight bonds keep them. An undistorted tetragonal phase would lie higher."]}, "run_times": ["one phase's search with PET-MAD, and its r²SCAN+rVV10 relaxations in our DFT code, 20 runs (96 atoms): 167 to 1,073 s each on 8 vCPUs (AMD EPYC, AMD EPYC 9755, Intel Xeon).", "tighter r²SCAN+rVV10 relaxations of the phases in our DFT code, 12 runs (96 atoms): 69 to 117 s each on 8 vCPUs (AMD EPYC 9755).", "r²SCAN+rVV10 single points in our DFT code, with a search for lower electronic states and Bader charges (96 atoms): 2,318 s on 8 vCPUs (AMD EPYC 9755).", "the phases, bands and saddle relaxed again in r²SCAN, in our DFT code, with steps from PET-MAD (96 atoms): 3,120 s on 8 vCPUs (AMD EPYC 9755).", "tighter r²SCAN relaxations of the phases in our DFT code (96 atoms): 347 s on 8 vCPUs (AMD EPYC 9755).", "r²SCAN single points in our DFT code, with a search for lower electronic states (96 atoms): 824 s on 8 vCPUs (AMD EPYC 9755).", "the phases, bands and saddle relaxed again in PBEsol, in our DFT code, with steps from PET-MAD (96 atoms): 6,696 s on 8 vCPUs (AMD EPYC 9755).", "tighter PBEsol relaxations of the phases in our DFT code (96 atoms): 207 s on 8 vCPUs (AMD EPYC 9755).", "PBEsol single points in our DFT code, with a search for lower electronic states (96 atoms): 220 s on 8 vCPUs (AMD EPYC 9755).", "the phases, bands and saddle relaxed again in LDA, in our DFT code, with steps from PET-MAD (96 atoms): 5,575 s on 8 vCPUs (AMD EPYC 9755).", "tighter LDA relaxations of the phases in our DFT code (96 atoms): 181 s on 8 vCPUs (AMD EPYC 9755).", "LDA single points in our DFT code, with a search for lower electronic states (96 atoms): 247 s on 8 vCPUs (AMD EPYC 9755).", "HSE06 single points in our DFT code, with a search for lower electronic states, 2 runs (96 atoms): 67 to 75 s each on one H100.", "r²SCAN+rVV10 single points in our DFT code, with a search for lower electronic states, 3 runs (96 atoms): 211 to 252 s each on 8 vCPUs (AMD EPYC 9755)."]}